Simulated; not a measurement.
{"formula": "Hf2ZrTiN", "space_group": "P4/mmm", "property": "plasma frequency and Fermi velocity", "method": {"name": "r²SCAN", "program": "The DFT code and BoltzTraP2 26.3.1", "known_error": "In our tests on 28 metals, its plasma frequencies missed the measured ones by 13% in the median and were mostly too high, most of all in the magnets Fe and FeSn, at 1.7 and 2.6 times the measured."}, "notes": ["BoltzTraP2 interpolated the bands from 548 irreducible k-points. The sums over the Fermi surface are at 300 K, without spin–orbit coupling. The plasma frequency is Drude's, unscreened. All electrons are taken to have one mean free path λ, which isn't calculated. Correlations that make electrons heavier are left out."], "values": {"plasma_frequency_eV": 4.26, "rms_fermi_velocity_1e5_m_per_s": 3.43, "resistivity_times_mean_free_path_1e-16_ohm_m2": 10.3, "lowest_plasma_frequency_eV": 3.71, "highest_plasma_frequency_eV": 4.51, "resistivity_times_mean_free_path_along_best_axis_1e-16_ohm_m2": 9.03, "resistivity_times_mean_free_path_along_worst_axis_1e-16_ohm_m2": 14.4}, "structure": {"cell": {"a": 4.547, "c": 4.175}, "sites": [["Hf", "2e", 0, 0.5, 0.5], ["Zr", "1a", 0, 0, 0], ["Ti", "1c", 0.5, 0.5, 0], ["N", "1d", 0.5, 0.5, 0.5]], "relaxed_in": "r²SCAN", "starting_structure": "a calculated one from the Alexandria database"}, "ground_state": {"method": "r²SCAN", "program": "dft", "energy_above_hull_meV_per_atom": 117, "magnetic_order": "none"}, "notes_on_the_results": {"notes": ["The plasma frequency is 4.51 eV in the ab plane and 3.71 along c, with a root mean square of 4.26. On their own k-mesh, these sums have 1.02 states per eV and atom at the Fermi level.", "The resistivity times λ is 9.03 × 10⁻¹⁶ Ω m² in the ab plane and 14.4 along c, with a harmonic mean of 10.3."]}, "run_times": {"this_property": ["r²SCAN single point with band energies, 4 runs (5 atoms, 490 k-points): from 13 s (bands at 90 k-points) to 34 s (bands at 320 k-points) on 4 vCPUs (Intel Xeon), summing to 79 s.", "r²SCAN single point with band energies (5 atoms, 490 k-points, bands at 548 k-points): 7 s on 16 vCPUs (Intel Xeon).", "BoltzTraP2, band interpolation and Boltzmann transport, 3 runs (5 atoms, 5 bands): from 3 s (90 irreducible k-points) to 5 s (548 irreducible k-points) on 4 vCPUs (AMD EPYC), summing to 12 s.", "Together these used 7.9 vCPU-minutes."]}}